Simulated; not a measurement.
{"fragment": "CHCC", "formula": "C3H", "face": "Ru(10-11)", "about": "Part of a network of reactions for the thermal atomic layer deposition of Ru on itself. The slab was cut from the crystal at rev-vdW-DF2's lattice (a = 2.711, c = 4.276 Å), and is 6.5 Å thick, with its lowest 50% of atoms held. In rev-vdW-DF2 its surface energy is 10% above that of the lowest face that was tried, (0001). In rev-vdW-DF2's tests of this slab with Cl, CO and an adatom, a finer k-mesh than the energies' moved an energy of adsorption by up to 0.02 eV (1.0%), a wider cell (where the site was the same) by 0.008 eV (0.4%), and more held layers by 0.09 eV (4.8%), where the percentages are of those energies' mean size.", "method": "Plane-wave PAW DFT. rev-vdW-DF2 made the structures and vibrations, from starts that learned potentials proposed, and r²SCAN+rVV10, optB88-vdW and RPBE are single points on those structures. optB88-vdW is close kin to rev-vdW-DF2, so their agreement shows little, and RPBE has no dispersion, so it binds large fragments too weakly. A star marks what is adsorbed. Each fragment is alone in its cell on a clean face, where a film that grows is crowded and rough. Energies are electronic, with no zero-point energy unless they say so. The slab is Ru56, with its lowest 28 atoms held, in a cell of 0.93 nm² by 22.5 Å, with a dipole correction. Its k-mesh is 2×2 shifted for structures and 3×3 for energies, which are extrapolated from a Gaussian smearing of 0.2 eV. Each energy had a search for lower electronic states. rev-vdW-DF2's also tested for a magnet, and the other methods have spin only where it found one. Free molecules and solids were relaxed in rev-vdW-DF2 too, in cells and meshes of their own, and each method has one cutoff for them and the slab. Atoms count as bonded within 1.22 times the sum of their covalent radii plus 0.1 Å, and hollows of different stacking aren't told apart. Wavenumbers are with the slab held still, so by the reduced mass the stretch of a bond to one of its atoms is too low, by up to about half where that atom is much the lighter.", "search": "The learned potential PET-MAD relaxed 112 starts, which were made by docking it at random sites. It then tried 64 changes to the lowest. Another learned potential relaxed 144 more starts. DFT relaxed 4 of the proposed structures.", "known_errors": ["Against 9 binding energies of H, O and small molecules on Ru, Rh and Ir, derived from measurements, the mean absolute error was 0.33 eV (29% of the mean size) in rev-vdW-DF2, 0.49 (43%) in r²SCAN+rVV10, 0.33 (29%) in optB88-vdW and 0.29 (25%) in RPBE. In rev-vdW-DF2, all of them were too strong. RPBE's error is mostly that of NH₃ and two alkanes, which it binds too weakly or not at all. In rev-vdW-DF2, 7 differences between them of over 0.2 eV (0.61 on average) were 25% off, and 100% had the right sign. So rev-vdW-DF2 missed our pass mark (0.2 eV and 25%, with differences under 50% off and 85% right in sign). Trends between faces are barely tested. No measured case had a halogen, a precursor or a large ligand, or was on Mo or a compound.", "A random 75 early fragments were searched again, about three times as hard and from another seed. In rev-vdW-DF2 that found a state over 0.1 eV lower (3% of a mean formation energy) in 6 of them, by at most 0.8 eV. The larger ones among them had had about 50 to 65 starts on PET-MAD, where later ones have 112."], "formation_energy_eV": {"reaction": "3 CH4(g) → CHCC* + 5.5 H2(g)", "rev-vdW-DF2": 2.85, "r²SCAN+rVV10": 3.14, "optB88-vdW": 3.02, "RPBE": 3.93, "range": "1.08 eV, 33% of their mean size (0.29 eV without RPBE)", "signs": "agree"}, "in_rev-vdW-DF2": {"bonded": "C to 4 Ru; C to 2 Ru (×2)", "bonds_to_the_slab_Å": {"C1–Ru(s)": [2.02, 2.11, 2.29, 2.41], "C2–Ru(s)": [2.15, 2.17], "C3–Ru(s)": [2.06, 2.21]}, "own_bonds_Å": {"C1–C2": 1.36, "C2–C3": 1.39, "C3–H4": 1.1}, "bader_charge_e": -0.9, "bader_charges_e": {"C1": -0.4, "C2": -0.34, "C3": -0.25, "H4": 0.09}, "work_function_eV": {"clean": 5.2, "with_it": 4.99}, "d_band_centre_of_the_bonded_atoms_when_clean_eV": -1.38, "largest_move_of_a_slab_atom_Å": 0.12, "wavenumbers_cm-1": "210 260 292 334 410 470 516 678 955 1009 1487 3032", "poses_and_their_eV_above_it_on_the_structures_mesh": [["C to 4 Ru; C to 2 Ru (×2)", 0.0], ["C to 4 Ru; C to 2 Ru; C to 3 Ru", 0.11], ["C to 3 Ru; C to 2 Ru (×2)", 0.13]], "structure_Å": "C1 0.00 0.00 0.97; C2 1.29 0.08 1.41; C3 2.49 0.76 1.59; H4 2.76 1.30 2.50; Ru(s) 1.48 1.48 -0.23; Ru(s) 1.45 -1.29 -0.24; Ru(s) -1.21 1.47 0.05; Ru(s) -1.25 -1.32 0.06; Ru(s) 3.74 0.10 0.09"}, "run_times": ["a search for a fragment's poses with the learned potential PET-MAD (60 atoms): 502 s on 16 vCPUs (Intel Xeon).", "relaxations with a learned potential, and not DFT (60 atoms): 14 s on one shared H100.", "rev-vdW-DF2 relaxation of a slab, 5 runs (56 to 60 atoms): 27 to 174 s each on 16 vCPUs (AMD EPYC, Intel Xeon).", "rev-vdW-DF2 single point on a slab, with a search for lower electronic states, 3 runs (56 to 60 atoms): 19 to 323 s each on 16 vCPUs (AMD EPYC).", "r²SCAN+rVV10 single point on a slab, with a search for lower electronic states, 2 runs (56 to 60 atoms): 134 to 280 s each on 16 vCPUs (AMD EPYC, Intel Xeon).", "optB88-vdW single point on a slab, with a search for lower electronic states, 2 runs (56 to 60 atoms): 45 to 77 s each on 16 vCPUs (AMD EPYC, Intel Xeon).", "RPBE single point on a slab, with a search for lower electronic states, 2 runs (56 to 60 atoms): 47 to 65 s each on 16 vCPUs (AMD EPYC, Intel Xeon).", "rev-vdW-DF2 force constants of an adsorbate by finite differences in the DFT code (60 atoms): 382 s on 16 vCPUs (Intel Xeon)."]}